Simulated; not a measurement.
{"material": "amorphous AlN", "defect": "Se in place of Al", "method": "These results are calculated by density functional theory, in the hybrid HSE06 unless a key names another functional. The film is modelled by 6 periodic cells, with no surface, which were chosen from 12 for a low energy and a wide gap. First the learned potential PET-MAD-S 1.6 quenched them from the melt at about 100 K/ps, with springs to keep hot anions from pairing. r²SCAN then aged each by keeping whichever of over 100 local disturbances lowered it, and r²SCAN+rVV10 relaxed it to zero stress. Plain r²SCAN then relaxed its atoms once more. Each site is a random Al atom of a cell. The film only relaxes about the defect, and isn't melted or annealed with it, so an impurity that was there during growth may be bonded otherwise. Our plane-wave PAW DFT code relaxed each charge at fixed volume and spin, first in r²SCAN (500 eV) from distorted starts and from the neighbouring charges' structures, and then in HSE06 (450 eV) from the best of those, and at some sites also from the bond that two holes make in the cell with nothing added, at the k-point (¼, ¼, ¼), with Γ too for the band edges. Spin–orbit coupling and zero-point motion are left out. Charged cells have Kumagai and Oba's correction, and vertical levels that of Gake et al., both in our own code, with the film's dielectric constants from perturbation theory in r²SCAN, at Γ in one to three of its cells. A carrier that is trapped away from the defect gets a point charge of its own, even in a neutral cell. Where such a neutral has one pair and no spin, the defect's point charge is shifted by the dipole of the ions' moves. With a distant carrier the correction is rough, and can be off by more than the error stated below.", "known_error": "In our tests, mostly on vacancies, H and main-group guests in oxides and nitrides, a site's thermodynamic level in HSE06 moved by 0.05 eV in VASP at the same structures (root mean square), by 0.2 in a cell four times as large, and by 0.2 with 60% more starts, which moved a mean of six sites by 0.1. Most hardly moved, and a few by 1 eV or more. Those starts moved HSE06's vertical levels by 0.4 eV, and formation energies in both HSE06 and r²SCAN by 0.2, apart from two sites in Si₃N₄. Where we compared them, HSE06's gaps of such cells lay from about 1.5 eV under measured ones (SiO₂ and AlN) to about 1 over (Nb₂O₅), so whether a level near an edge is in a real film's gap isn't settled.", "check_against_measurements": "We found no measured level of an identified defect in an amorphous nitride. In HSE06, eleven vertical levels in amorphous oxides were 0.9 eV from measured absorption, photoemission and detrapping energies (root mean square), which misses our bar of 0.6, though an absorption also has the attraction that these leave out. The error in a change was 1.2 eV, against 2.1 for predicting none. HSE06's thermodynamic levels in two silicate glasses failed against redox potentials in melts: under 80% of pairs were in order, and changes were worse than predicting none. A melt compensates each charge and these cells don't, and the errors follow the defect's charge, by about 1 eV for each unit.", "definitions": "A level is the Fermi level at which two relaxed charges are equal in energy, whatever barrier lies between them. A vertical level keeps the atoms of its first charge, and has no attraction between electron and hole. Each method's edges are its own highest filled and lowest empty levels of the same cell with nothing added. They can be tail states, and they and the film's own traps can lie on the miscoordinated atoms that a fast quench leaves. U is the level at which a charge gains an electron less that at which it loses one. It is given only at sites where every carrier is on or beside the defect, and the spin on the Se changes in both steps with no bond between anions made or broken, so its mean needn't be the difference of the mean levels. A carrier counts as spread if under about half of it lies in a sphere of 15 atoms' volume. So small a cell can't hold a shallow, hydrogen-like state. A state with no unpaired electron is spin-restricted. Some vertical levels' final states were also tried with two unpaired electrons, of parallel or opposed spins, and the lowest that is on or beside the defect counts. Each method has its own state of each charge, which is the lowest that it found before any correction, except that one with a spread carrier has to be 0.7 eV lower to count, and one with a carrier trapped elsewhere 0.5 eV. Charges that weren't tried can be lower, as the film itself can trap further carriers. A bond is any contact within 0.45 Å of the covalent radii's sum that no third atom bridges at over 80°. But two cations, or two anions, that have two N or O neighbours in common count as bonded only if they share a filled orbital near the gap. Formation energies have the Fermi level at the method's own valence edge, and exchange atoms with trigonal Se and fcc Al. They leave out what the glass itself gained, where undoing the defect shows a gain. If the Se held all the change, its formal valence would be the charge plus 3. An atom's spin or share is that in its Voronoi cell. Where a state lists contacts between the film's cations, two that have an N or O neighbour in common appear only if they share a filled orbital near the gap. A real bond can be missing from that list.", "charges_tried": ["+3", "+2", "+1", "0"], "site": "5 of 6", "place_angstrom": [10.29, 8.22, 10.36], "bonds_of_the_Al_that_was_there_in_r2scan": "N at 1.86, N at 1.91, N at 1.93, N at 1.97 Å", "the_host_cells_atoms_by_number_of_bonds_in_r2scan": {"Al": {"3": 2, "4": 50, "5": 2}, "N": {"3": 3, "4": 48, "5": 3}}, "structure_before_relaxing_made_from_the_r2scan_host": {"lattice_angstrom": [[10.479, -0.015, 0.032], [-0.015, 10.631, 0.062], [0.032, 0.062, 10.522]], "positions_angstrom": {"Al1": [3.15, 1.69, 5.89], "Al2": [1.75, 6.84, 5.74], "Al3": [10.29, 4.78, 3.6], "Al4": [6.52, 10.63, 10.24], "Al5": [8.08, 7.09, 2.48], "Al6": [2.25, 2.77, 8.8], "Al7": [0.48, 4.71, 6.62], "Al8": [5.97, 8.87, 3.47], "Al9": [9.98, 8.97, 7.02], "Al10": [8.47, 1.55, 9.95], "Al11": [3.83, 9.45, 5.52], "Al12": [2.97, 8.74, 2.9], "Al13": [4.85, 1.46, 7.86], "Al14": [4.55, 6.6, 1.9], "Al15": [8.0, 0.51, 7.07], "Al16": [7.97, 5.59, 5.41], "Al17": [8.32, 9.63, 1.28], "Al18": [0.63, 9.84, 2.33], "Al19": [9.01, 6.24, 8.34], "Al20": [2.17, 10.35, 8.19], "Al21": [5.87, 0.84, 5.16], "Al22": [2.81, 4.69, 3.76], "Al23": [1.4, 5.69, 9.27], "Al24": [7.61, 2.98, 6.95], "Al25": [4.69, 9.55, 8.3], "Al26": [9.5, 5.53, 0.59], "Al27": [3.67, 4.59, 6.86], "Al28": [9.61, 3.19, 1.52], "Al29": [6.46, 1.45, 2.33], "Al30": [1.29, 6.65, 1.68], "Al31": [5.45, 3.51, 4.5], "Al32": [6.77, 8.62, 6.18], "Al33": [7.8, 8.93, 8.92], "Al34": [0.27, 1.67, 6.6], "Al35": [8.44, 10.18, 4.32], "Al36": [1.11, 10.14, 5.19], "Al37": [10.3, 7.6, 4.13], "Al38": [8.29, 2.49, 4.54], "Al39": [2.15, 4.25, 1.29], "Al40": [4.29, 5.2, 9.83], "Al41": [3.2, 1.28, 3.08], "Al42": [3.3, 7.14, 7.7], "Al43": [6.4, 7.1, 0.09], "Al44": [0.46, 1.57, 3.57], "Al45": [6.67, 4.56, 1.71], "Al46": [0.76, 0.87, 0.32], "Al47": [4.6, 3.0, 1.59], "Al48": [9.87, 3.48, 9.01], "Al49": [4.78, 6.69, 4.98], "Al50": [6.12, 6.61, 7.74], "Al51": [3.08, 8.1, 10.41], "Al52": [7.17, 4.3, 9.81], "Al53": [3.65, 0.27, 0.32], "N54": [0.52, 8.19, 5.66], "N55": [8.35, 9.56, 6.15], "N56": [5.46, 4.02, 0.19], "N57": [6.38, 1.46, 6.85], "N58": [1.44, 0.96, 2.08], "N59": [7.03, 8.83, 0.12], "N60": [2.55, 4.32, 9.96], "N61": [4.51, 6.86, 0.05], "N62": [4.45, 1.88, 4.63], "N63": [1.21, 5.18, 4.79], "N64": [0.7, 3.12, 7.72], "N65": [4.61, 1.12, 1.71], "N66": [10.1, 2.3, 10.51], "N67": [3.46, 7.63, 5.92], "N68": [1.12, 8.05, 2.85], "N69": [10.17, 9.85, 0.72], "N70": [7.52, 0.82, 0.94], "N71": [9.23, 7.23, 1.07], "N72": [8.23, 4.23, 0.87], "N73": [10.2, 10.42, 3.93], "N74": [2.76, 10.07, 4.18], "N75": [8.03, 3.07, 8.78], "N76": [2.99, 3.21, 2.56], "N77": [7.16, 3.85, 5.32], "N78": [7.3, 1.01, 3.95], "N79": [6.04, 3.28, 2.76], "N80": [4.96, 0.36, 9.4], "N81": [1.91, 5.82, 7.39], "N82": [6.17, 8.52, 7.93], "N83": [3.09, 8.7, 8.66], "N84": [1.46, 1.66, 5.15], "N85": [6.47, 6.35, 1.88], "N86": [8.98, 1.88, 6.21], "N87": [9.02, 6.21, 3.88], "N88": [6.53, 6.78, 5.82], "N89": [3.71, 0.08, 6.93], "N90": [3.1, 9.31, 1.16], "N91": [3.58, 2.82, 7.44], "N92": [2.9, 5.79, 2.19], "N93": [2.22, 0.99, 9.6], "N94": [9.24, 5.37, 6.74], "N95": [5.63, 9.62, 5.1], "N96": [1.43, 7.2, 10.4], "N97": [7.24, 6.08, 9.14], "N98": [9.44, 8.08, 8.59], "N99": [7.76, 8.91, 3.01], "N100": [4.2, 4.88, 5.02], "N101": [8.02, 0.14, 8.86], "N102": [0.66, 10.47, 7.12], "N103": [4.56, 7.74, 3.34], "N104": [0.38, 4.84, 1.72], "N105": [4.53, 5.74, 8.02], "N106": [10.12, 5.24, 9.42], "N107": [9.69, 2.97, 3.39], "Se108": [10.29, 8.22, 10.36]}}, "gap_in_hse06_ev": 3.39, "gap_in_r2scan_ev": 2.66, "levels": [{"charges": "+3/+2", "above_valence_edge_in_hse06_ev": 0.11, "below_conduction_edge_in_hse06_ev": 3.28, "above_valence_edge_in_r2scan_ev": -0.63, "notes_on_hse06": ["Here the spin changes on the atoms beside the Se, and hardly on the Se itself."]}, {"charges": "+2/+1", "above_valence_edge_in_hse06_ev": 0.37, "below_conduction_edge_in_hse06_ev": 3.02, "above_valence_edge_in_r2scan_ev": -0.18, "notes_on_hse06": ["Here the spin changes on the atoms beside the Se, and hardly on the Se itself."]}, {"charges": "+1/0", "above_valence_edge_in_hse06_ev": 1.8, "below_conduction_edge_in_hse06_ev": 1.59, "above_valence_edge_in_r2scan_ev": 1.13}], "vertical_levels": [{"from_charge": "+3", "to_charge": "+2", "above_valence_edge_in_hse06_ev": 1.86, "below_conduction_edge_in_hse06_ev": 1.53}, {"from_charge": "+2", "to_charge": "+1", "above_valence_edge_in_hse06_ev": 1.14, "below_conduction_edge_in_hse06_ev": 2.25}, {"from_charge": "+1", "to_charge": "0", "above_valence_edge_in_hse06_ev": 3.32, "below_conduction_edge_in_hse06_ev": 0.07}, {"from_charge": "0", "to_charge": "+1", "above_valence_edge_in_hse06_ev": 0.11, "below_conduction_edge_in_hse06_ev": 3.28}], "states_in_hse06": [{"charge": "+3", "unpaired_electrons": 0, "lowest_of_the_charges_tried_at_fermi_levels": "below 0.11 eV", "formation_energy_in_r2scan_ev": 6.17, "correction_included_in_hse06_ev": 2.06, "bonds_of_the_added_Se": "N at 1.71, N at 1.79, N at 1.82, N at 1.85 Å", "other_minima": [{"uncorrected_energy_over_this_in_hse06_ev": 0.24, "unpaired_electrons": 0, "carriers": "some trapped elsewhere in the film"}, {"uncorrected_energy_over_this_in_hse06_ev": 0.4, "unpaired_electrons": 2, "carriers": "some trapped elsewhere in the film"}, {"uncorrected_energy_over_this_in_hse06_ev": 1.22, "unpaired_electrons": 0}], "unpaired_electrons_tried_in_either_method": [0, 2], "starts": {"HSE06": 4, "r²SCAN": 14}, "largest_force_ev_per_angstrom": 0.008, "relaxed_positions_of_atoms_that_moved_over_0.15_angstrom": {"Al17": [8.2, 9.73, 1.35], "Al18": [0.82, 9.83, 2.35], "N90": [2.91, 9.36, 1.18], "N98": [9.49, 8.1, 8.74]}}, {"charge": "+2", "unpaired_electrons": 1, "carriers": "on or beside the defect", "lowest_of_the_charges_tried_at_fermi_levels": "above 0.11 eV and below 0.37 eV", "formation_energy_in_r2scan_ev": 5.54, "correction_included_in_hse06_ev": 1.01, "bonds_of_the_added_Se": "N at 1.75, N at 1.84, N at 1.90 Å", "atoms_with_most_spin": [{"atom": "N98", "spin": 0.56, "from_the_added_atom_angstrom": 2.4, "bonds": "Al at 1.85, Al at 1.86, Al at 1.87 Å"}, {"atom": "N69", "spin": 0.11, "from_the_added_atom_angstrom": 1.8, "bonds": "Se at 1.84, Al at 1.95, Al at 2.02, Al at 2.11 Å"}, {"atom": "Se108", "spin": 0.1}, {"atom": "N96", "spin": 0.1, "from_the_added_atom_angstrom": 1.9, "bonds": "Se at 1.90, Al at 1.90, Al at 1.94, Al at 2.00 Å"}], "unpaired_electrons_tried_in_either_method": [1], "starts": {"HSE06": 2, "r²SCAN": 17}, "largest_force_ev_per_angstrom": 0.016, "relaxed_positions_of_atoms_that_moved_over_0.15_angstrom": {"Al18": [0.8, 9.86, 2.44], "Al30": [1.35, 6.58, 1.8], "N69": [10.19, 9.78, 0.85], "N98": [9.22, 7.98, 8.31]}}, {"charge": "+1", "unpaired_electrons": 0, "carriers": "on or beside the defect", "lowest_of_the_charges_tried_at_fermi_levels": "above 0.37 eV and below 1.80 eV", "formation_energy_in_r2scan_ev": 5.36, "correction_included_in_hse06_ev": 0.34, "bonds_of_the_added_Se": "N at 1.78, N at 1.85, N at 1.95 Å", "unpaired_electrons_tried_in_either_method": [0, 2], "starts": {"HSE06": 1, "r²SCAN": 19}, "largest_force_ev_per_angstrom": 0.017, "relaxed_positions_of_atoms_that_moved_over_0.15_angstrom": {"Al9": [9.87, 8.97, 6.92], "Al18": [0.79, 9.88, 2.48], "Al19": [8.91, 6.13, 8.25], "Al24": [7.94, 3.28, 6.91], "N69": [10.19, 9.82, 0.92], "N94": [9.11, 5.03, 6.73], "N98": [9.09, 7.9, 8.13], "Se108": [10.37, 8.31, 10.46]}}, {"charge": "0", "unpaired_electrons": 1, "carriers": "on or beside the defect", "lowest_of_the_charges_tried_at_fermi_levels": "above 1.80 eV", "formation_energy_in_r2scan_ev": 6.49, "bonds_of_the_added_Se": "N at 1.86, N at 1.90 Å", "atoms_with_most_spin": [{"atom": "N98", "spin": 0.39, "from_the_added_atom_angstrom": 2.5, "bonds": "Al at 1.83, Al at 1.84, Al at 1.84 Å"}, {"atom": "Se108", "spin": 0.33}], "other_minima": [{"uncorrected_energy_over_this_in_hse06_ev": 0.07, "unpaired_electrons": 1}], "unpaired_electrons_tried_in_either_method": [1], "starts": {"HSE06": 2, "r²SCAN": 14}, "largest_force_ev_per_angstrom": 0.012, "relaxed_positions_of_atoms_that_moved_over_0.15_angstrom": {"Al5": [8.0, 6.93, 2.65], "Al9": [9.92, 8.99, 6.88], "Al17": [8.56, 8.98, 1.23], "Al18": [0.79, 9.88, 2.39], "N70": [7.48, 1.0, 0.88], "N71": [9.23, 7.23, 1.32], "N94": [9.18, 5.14, 6.77], "N98": [9.24, 7.96, 8.24], "Se108": [10.87, 8.72, 9.93]}}]}